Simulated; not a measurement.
{"formula": "Nb2Co2InBi", "space_group": "I-42d", "property": "relaxed structure and formation energy", "method": {"name": "r²SCAN", "program": "dft", "known_error": "On alloys and other crystals with few anions or none in our tests, it missed measured formation enthalpies by 0.05 eV per atom and volumes by 1.5% on average. Its competing phases and elements may have used any of our builds. Put on one zero, their energies agreed within 0.13 meV per atom in nine of ten, but about one magnetic run in fifty ended in another state."}, "notes": ["A learned potential took the relaxation's first steps, and DFT finished it. No distortion of lower symmetry was looked for, except any that an order of spins or orbitals brings, so the crystal may be unstable against one.", "The values with spin–orbit coupling rest on a further run, with no atom moved. All the others leave it out. In our tests on four compounds of Pb, formation energies lay 0.12 eV per atom below measured enthalpies on average without the coupling, and 0.03 below with it.", "The hull is built from a list of measured and predicted phases of these elements, in the same method. Most of those were relaxed by a learned potential and then loosely by DFT, which in a few left the potential's cell as it was.", "In our tests the cohesive energies of 22 transition metals missed by 0.4 eV per atom on average, and a compound carries its elements' errors in proportion.", "Without spin–orbit coupling, which lowers free atoms of Tl, Pb, Bi and Po, the cohesive energy is too high.", "Our list of phases has no other structure of this formula, so none was compared.", "r²SCAN puts the magnetic metals Cr, Fe and Co too low in energy beside many of their compounds, so one that has been made can seem unstable, most of all where that element is among its competing phases. In our tests, the formation energies of CoSb, Co₂P, Zr₂Co, HfCo₂, FeGe, FeSi and Cr₃Si lay about 0.1 to 0.2 eV per atom above measured ones, but those of Pt's alloys with Cr or Fe (CrPt₃, FePt, FePt₃ and Fe₃Pt) lay about as far below.", "In an intermetallic compound, boride, carbide or silicide of a transition metal, the gap in r²SCAN can be too wide as well as too narrow."], "values": {"formation_energy_eV_per_atom": -0.056, "energy_above_hull_meV_per_atom": 58, "cohesive_energy_eV_per_atom": 4.56, "band_gap_eV": 0.92, "gap_is_direct": true, "least_direct_gap_eV": 0.92, "density_g_per_cm3": 9.7, "volume_Å3_per_atom": 17.91, "magnetic_order": "none", "formation_energy_with_spin_orbit_eV_per_atom": -0.034, "band_gap_with_spin_orbit_eV": 0.85, "least_direct_gap_with_spin_orbit_eV": 0.85, "dimensions_of_bonding": 3, "is_polar": false, "nearest_neighbours_Å": {"Nb–Co": 2.56, "Co–Bi": 2.59, "Co–In": 2.6}, "neighbours": {"Nb": "4 Co (2 at 2.56 and 2 at 2.63 Å), 3 In (1 at 2.93 and 2 at 2.99 Å) and 3 Bi (2 at 2.99 and 1 at 3.06 Å)", "Co": "4 Nb (2 at 2.56 and 2 at 2.63 Å), 2 Bi at 2.59 Å and 2 In at 2.60 Å", "In": "4 Co at 2.60 Å and 6 Nb (2 at 2.93 and 4 at 2.99 Å)", "Bi": "4 Co at 2.59 Å and 6 Nb (4 at 2.99 and 2 at 3.06 Å)"}, "lowest_mixture_of_other_formulas": [{"formula": "NbCo", "space_group": "Pm-3m", "share_of_atoms": 0.667, "formation_energy_eV_per_atom": -0.127, "structure_is_from": "the Materials Project"}, {"formula": "InBi", "space_group": "F-43m", "share_of_atoms": 0.333, "formation_energy_eV_per_atom": -0.087, "structure_is_from": "the Materials Project"}], "energy_above_that_mixture_meV_per_atom": 58}, "structure": {"cell": {"a": 5.987, "c": 11.994}, "sites": [["Nb", "8c", 0, 0, 0.2446], ["Co", "8d", 0.2515, 0.25, 0.125], ["In", "4a", 0, 0, 0], ["Bi", "4b", 0, 0, 0.5]], "relaxed_in": "r²SCAN", "before_relaxation": {"source": "a calculated one from the Open Quantum Materials Database", "space_group": "I-42d", "cell": {"a": 6.016, "c": 12.051}, "sites": [["Nb", "8c", 0, 0, 0.2449], ["Co", "8d", 0.2517, 0.25, 0.125], ["In", "4a", 0, 0, 0], ["Bi", "4b", 0, 0, 0.5]]}}, "notes_on_the_results": {"notes": ["The formation energy is relative to bcc Nb, ferromagnetic fcc Co (lower in r²SCAN than its usual form), tetragonal In and rhombohedral Bi.", "The InBi in the mixture lies 63 meV per atom below a measured form, which is in space group P4/nmm (COD 9008957).", "No moments survive from a start with parallel spins.", "The band gap is direct, at Γ. The conduction bands are as low at the zone-boundary point k = (0, 0, 1), to within 0.01 eV. Here k is in the reciprocal axes of the conventional cell.", "Spin–orbit coupling changes the gap by at most a third, and on average narrows the direct gaps by under a third of the least one, so the bands are taken not to be inverted by it."]}, "run_times": {"relaxation_and_ground_state": ["The learned potential PET-OMat, first guess at the structure, which DFT may not use (12 atoms): 9 s on 4 vCPUs (AMD EPYC).", "r²SCAN single point, 4 runs (12 atoms): from 12 s (75 k-points) to 25 s (256 k-points) on 4 vCPUs (AMD EPYC), summing to 77 s.", "r²SCAN relaxation (12 atoms, 5×5×5 k-mesh, 5 steps): 25 s on 4 vCPUs (AMD EPYC).", "r²SCAN single point with band energies, 2 runs (12 atoms, 147 k-points): 16 s (bands at 6 k-points) and 34 s (bands at 70 k-points) on 4 vCPUs (AMD EPYC).", "r²SCAN+SOC single point with band energies, 2 runs (12 atoms, 75 k-points): 17 s (bands at 8 k-points) and 21 s (with a search for the band edges over many further k-points) on 16 vCPUs (AMD EPYC).", "Together these used 21 vCPU-minutes."]}}